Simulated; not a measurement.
{"step": "SiH3CH3* → CH3* + SiH3*", "covered_by": "F*, 21 in the cell, or 16.9 a nm²", "face": "tetragonal WSi₂(112)", "about": "Part of a network of reactions for the thermal atomic layer deposition of WSi2 on itself. The slab was cut from the crystal at rev-vdW-DF2's lattice (a = 3.226, c = 7.858 Å), and is 8.4 Å thick, with its lowest 57% of atoms held and Si outermost. In rev-vdW-DF2 it had the lowest surface energy of 19 endings of 9 low-index faces that aren't polar, each in its smallest cell, at chemical potentials midway between those of the film's equilibria with its two neighbouring solids. In rev-vdW-DF2's tests of this slab with Cl, CO and an adatom, a finer k-mesh than the energies' moved an energy of adsorption by up to 0.005 eV (0.3%), a wider cell (where the site was the same) by 0.04 eV (2.4%), and more held layers by 0.09 eV (5.5%), where the percentages are of those energies' mean size. Its outer atoms shift off their symmetric places, in patterns that lie within 0.02 eV a cell of one another. The film is taken to be this form of the crystal, though it may grow in another, or be amorphous.", "method": "Plane-wave PAW DFT in our DFT code. rev-vdW-DF2 made the structures and vibrations, from starts that learned potentials proposed, and r²SCAN+rVV10, optB88-vdW and RPBE are single points on those structures. optB88-vdW is close kin to rev-vdW-DF2, so their agreement shows little. RPBE has no dispersion, so it binds large fragments too weakly, to the slab and to each other. A star marks what is adsorbed. Energies are electronic, with no zero-point energy unless they say so. PET-MAD ran with D3 dispersion. The slab is W24Si60, with its lowest 48 atoms held, in a cell of 1.24 nm² by 27.5 Å, with a dipole correction. Its k-mesh is 2×2 shifted for structures and 3×3 for energies, which are extrapolated from a Gaussian smearing of 0.2 eV. Each energy had a search for lower electronic states. rev-vdW-DF2's also tested for a magnet, and the other methods have spin only where it found one. In a bond or a structure the slab's atoms are marked (s) and the layer's (l), and z is from the slab's highest atom under the layer alone. Atoms count as bonded within 1.22 times the sum of their covalent radii plus 0.1 Å, and hollows of different stacking aren't told apart. Wavenumbers are with the slab held still, so by the reduced mass the stretch of a bond to one of its atoms is too low, by up to about half where that atom is much the lighter. The layer is held still too, so the stretch of a heavy atom's bond to one of its light atoms can be several times too low. The layer's copies are spectators, and whatever the equation names is added to them. Every structure has that same count, which stay whole on the slab but are arranged anew, and its energy is taken against the layer alone, as its own search arranged it, which needn't be the lowest way. What is added can squeeze the spectators into the rest of a small cell, which can cost more than on a wide face at this coverage. Only a metal atom that is added, bare or in a complex, may bond to spectators, and not if one of its ligands is their like. Any other bond to one counts as another species, and so as another step. Whether such a layer would form, or last at a process's temperature, isn't tested here. Each reactant and product is at its lowest found, in a cell of its own with the whole layer. But SiH3CH3* was sought by landing the free molecule, so a lower form may lie behind a barrier. A path may pass through such a form, and the values still count from the given one.", "the_layer_alone_in_rev-vdW-DF2": {"copies_by_their_bonds": {"F to 1 Si": 13, "F to 1 Si and 1 W": 4, "F to 2 Si": 4}, "it_rebuilds_the_face": "It moves atoms of the slab by up to about 1.4 Å."}, "search": "The learned potential PET-MAD began 18 scans and 40 guesses with the bonds half made, tried tops in 112 further arrangements of the spectators, and refined the lowest. DFT tried 2 of its lowest paths, and a lower one may exist. Moves between sites, of the spectators too, are taken to be faster than the step.", "known_errors": ["Against 15 barriers of small molecules on Ru, Rh, Ir and NiAl, derived from measurements (three are those of functionals that match molecular beams, one of them RPBE), the mean absolute error was 0.41 eV (46% of the mean size) in rev-vdW-DF2, 0.50 (55%) in r²SCAN+rVV10, 0.35 (39%) in optB88-vdW and 0.16 (18%) in RPBE. On average rev-vdW-DF2 put the 7 from the gas 0.56 eV (77%) too low, the 5 splittings on the surface 0.29 eV (31%) too low and the 3 recombinations 0.28 eV (22%) too high. In rev-vdW-DF2, 29 differences between them of over 0.2 eV (0.87 on average) were 58% off, and 86% had the right sign. So rev-vdW-DF2 missed our pass mark (0.2 eV and 25%, with differences under 50% off and 85% right in sign). RPBE met it. Trends between faces are barely tested. No measured case had a halogen, a precursor or a large ligand, or was on Mo or a silicide.", "That check is of clean faces. Among spectators only two values were checked, water's binding among O on Ru and CO's barrier to burning among O on Rh (with 0.44 of a layer, against the measured 0.5), and the mean absolute error was 0.18 eV (20% of the mean size) in rev-vdW-DF2, 0.33 (37%) in r²SCAN+rVV10, 0.18 (21%) in optB88-vdW and 0.27 (30%) in RPBE. These are too few for a pass.", "A lower arrangement may exist. A fragment that is no step's reactant has seldom had such a start.", "It found one for 1 of the 2 that had none.", "In 14 random cases with no spin in the narrower cells, VASP's r²SCAN+rVV10 gave the saddles' heights over their two ends within 0.008 eV of this program's on average (1.0% of their mean size), and 0.04 eV at worst."], "outcome": "On the lowest proposed path DFT couldn't converge this step's saddle, so the barrier is only an estimate, which may be too high or too low. The top is no stationary point: DFT relaxed it with its reacting coordinates held where PET-MAD's path was highest, and with springs on any other bond within the adsorbate that was about to part. Its distances from the slab were held too, as a first relaxation slid away from that point or was otherwise unsound. ", "top_above_the_reactants_eV": {"clean": {"rev-vdW-DF2": 1.21, "r²SCAN+rVV10": 1.19, "optB88-vdW": 1.32, "RPBE": 1.45}}, "top_above_the_free_molecule_eV": {"clean": {"rev-vdW-DF2": 0.9, "r²SCAN+rVV10": 0.87, "optB88-vdW": 0.95, "RPBE": 1.6}}, "top_above_the_products_eV": {"clean": {"rev-vdW-DF2": 2.41, "r²SCAN+rVV10": 2.55, "optB88-vdW": 2.49, "RPBE": 2.64}}, "reaction_energy_eV": {"covered": {"rev-vdW-DF2": 0.81, "r²SCAN+rVV10": 0.57, "optB88-vdW": 0.72, "RPBE": 1.7, "range": "1.13 eV, 119% of their mean size (0.24 eV without RPBE)", "signs": "agree"}, "clean": {"rev-vdW-DF2": -1.2, "r²SCAN+rVV10": -1.36, "optB88-vdW": -1.17, "RPBE": -1.19}}, "in_rev-vdW-DF2": {"apart": {"SiH3CH3*": "it lies clear of the slab", "CH3*": "C to 1 Si", "SiH3*": "Si to 1 Si"}, "at_the_top": {"bonds_to_the_slab_Å": {"C1–Si(s)": [2.14], "Si5–Si(s)": [2.72]}, "own_bonds_Å": {"C1–H2": 1.1, "C1–H3": 1.1, "C1–H4": 1.1, "C1–Si5": 2.24, "Si5–H6": 1.49, "Si5–H7": 1.47, "Si5–H8": 1.46}, "bader_charge_e": 0.24, "bader_charges_e": {"C1": -0.78, "H2": 0.09, "H3": 0.1, "H4": 0.12, "Si5": 2.49, "H6": -0.61, "H7": -0.59, "H8": -0.57}, "work_function_eV": {"the_layer_alone": 6.75, "with_it": 5.5}, "wavenumbers_cm-1": "199i 102 120 192 254 281 317 363 543 559 592 753 862 907 942 1184 1358 1385 2183 2291 2340 2931 2994 3049", "to_the_nearest_spectators_Å": ["H4–F(l) 2.17", "H2–F(l) 2.50", "H8–F(l) 2.53"]}}, "notes": ["The two faces' tops are bound in unlike ways, so their difference includes a change of path.", "In RPBE the reactant lies above the free molecule at this structure, so barriers and rates from that state mean little there."], "doubts": ["Some of these results are doubtful; see the notes after them."], "notes_on_the_results": {"doubts": ["SiH3CH3*, with the layer, moves an atom of the slab by about 1.16 Å, so it doesn't simply lie on the face as that was cut.", "CH3*, with the layer, moves an atom of the slab by about 1.24 Å, so it doesn't simply lie on the face as that was cut.", "SiH3*, with the layer, moves an atom of the slab by about 1.49 Å, so it doesn't simply lie on the face as that was cut.", "In rev-vdW-DF2 2 of 3 starts of SiH3* on the clean face didn't stay as they were. The lowest of those became SiH2* + H*, 0.44 eV below the given state, which may be short-lived.", "The top, with the layer, moves an atom of the slab by about 1.4 Å, so it doesn't simply lie on the face as that was cut."]}, "run_times": ["a search for a fragment's layers with the learned potential PET-MAD (113 atoms): 4,293 s on 16 vCPUs (AMD EPYC).", "anneals by molecular dynamics, and relaxations with a learned potential, and not DFT (105 atoms): 107 s on one shared H100.", "relaxations with a learned potential, and not DFT (105 atoms): 2 s on one shared H100.", "rev-vdW-DF2 relaxation of a slab in our DFT code, 5 runs (105 atoms): 83 to 336 s each on 16 vCPUs (AMD EPYC).", "rev-vdW-DF2 single point on a slab in our DFT code, with a search for lower electronic states, 4 runs (105 to 113 atoms): 25 to 451 s each on 16 vCPUs (AMD EPYC, Intel Xeon).", "a search for a fragment's poses with the learned potential PET-MAD (92 atoms): 195 s on 16 vCPUs (AMD EPYC).", "a search for a step's saddles with the learned potential PET-MAD, 2 runs (92 to 113 atoms): 1,506 to 1,794 s each on 16 vCPUs (AMD EPYC, Intel Xeon).", "a search for a fragment's poses among spectators with the learned potential PET-MAD (113 atoms): 913 s on 16 vCPUs (AMD EPYC).", "rev-vdW-DF2 search for a saddle and its ends in our DFT code, with the learned potential PET-MAD choosing the steps, 2 runs (113 atoms): 1,630 to 4,918 s each on 16 vCPUs (AMD EPYC, Intel Xeon).", "r²SCAN+rVV10 single point on a slab in our DFT code, with a search for lower electronic states, 2 runs (105 to 113 atoms): 225 to 265 s each on 16 vCPUs (Intel Xeon).", "optB88-vdW single point on a slab in our DFT code, with a search for lower electronic states, 2 runs (105 to 113 atoms): 69 to 119 s each on 16 vCPUs (AMD EPYC, Intel Xeon).", "RPBE single point on a slab in our DFT code, with a search for lower electronic states, 2 runs (105 to 113 atoms): 44 to 73 s each on 16 vCPUs (Intel Xeon).", "rev-vdW-DF2 relaxation of a held top in our DFT code, with the learned potential PET-MAD choosing the steps (113 atoms): 260 s on 16 vCPUs (Intel Xeon).", "rev-vdW-DF2 force constants of an adsorbate by finite differences in our DFT code, 2 runs (113 atoms): 293 to 544 s each on 16 vCPUs (AMD EPYC, Intel Xeon)."]}